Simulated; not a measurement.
{"formula": "Ba2CdPuS5", "space_group": "Cmc2_1", "property": "relaxed structure and formation energy", "method": {"name": "r²SCAN+rVV10", "program": "dft", "known_error": "On compounds of Pa to Cm in our tests, with or without rVV10, it missed over 50 measured formation enthalpies by 0.07 to 0.08 eV per atom and 147 volumes by 2.2% on average."}, "notes": ["A learned potential took the relaxation's first steps, and DFT finished it. No distortion of lower symmetry was looked for, except any that an order of spins or orbitals brings, so the crystal may be unstable against one.", "The values with spin–orbit coupling rest on a further run, with no atom moved and the spins started along c. All the others leave it out. With Pa to Cm we haven't tested the coupling's effect on the formation energy against measurement, and it can differ much between functionals and between programs.", "The hull is built from a list of measured and predicted phases of these elements, in the same method. Most of those were relaxed by a learned potential and then loosely by DFT, which in a few left the potential's cell as it was.", "In our tests the cohesive energies of Th to Cm missed by up to 1 eV per atom.", "The density takes Pu's mass number as 244.", "A label such as Ba1 counts that element's sites, in the structure's order.", "Our list of phases has no other structure of this formula, so none was compared.", "A partly filled 5f shell has several states in r²SCAN, and a calculation can end in one that is up to 0.1 eV per atom above the lowest, with another gap and another ranking of the magnetic orders.", "The moments on plutonium are the spins alone, without the orbital moment, which opposes the spin and is usually as large or larger. The real moments on plutonium, and their order, may be quite different, or they may vanish. With five 5f electrons plutonium's real moment is about 1 μB at most, and with six it is zero, so a larger spin here doesn't mean a larger real moment.", "Plutonium has no stable isotope, so this crystal is radioactive.", "With spin–orbit coupling a gap in r²SCAN+rVV10 is usually too narrow, so it needn't be nearer the real one than the gap without.", "r²SCAN+rVV10 can choose the wrong magnetic order, or give one to a crystal that really has none."], "values": {"formation_energy_eV_per_atom": -1.907, "energy_above_hull_meV_per_atom": 3, "cohesive_energy_eV_per_atom": 4.67, "band_gap_eV": 0.67, "gap_is_direct": false, "least_direct_gap_eV": 0.82, "density_g_per_cm3": 5.5, "volume_Å3_per_atom": 26.53, "magnetic_order": "ferromagnetic", "kind_of_order_is_decided_in_this_method": true, "net_moment_μB_per_formula_unit": 4.0, "formation_energy_with_spin_orbit_eV_per_atom": -1.916, "band_gap_with_spin_orbit_eV": 0.47, "dimensions_of_bonding": 3, "is_polar": true, "nearest_neighbours_Å": {"Cd–S": 2.44, "Pu–S": 2.62, "Ba–S": 3.08}, "neighbours": {"Ba1": "8 S at 3.11 to 3.54 Å", "Ba2": "8 S at 3.08 to 3.48 Å", "Cd": "4 S (1 at 2.44, 2 at 2.52 and 1 at 2.81 Å) [CdS₄, with angles of 91, 95, 113 and 123°]", "Pu": "6 S (1 at 2.62, 3 at 2.73 and 2 at 2.76 Å) [PuS₆ octahedron, angles 80 to 100°]", "S1": "2 Cd at 2.52 Å, 1 Pu at 2.73 Å and 2 Ba at 3.41 and 3.48 Å", "S2": "2 Pu at 2.73 Å (100° apart) and 3 Ba (1 at 3.18 and 2 at 3.30 Å)", "S3": "2 Pu at 2.76 Å, 1 Cd at 2.81 Å and 3 Ba (1 at 3.29 and 2 at 3.54 Å)", "S4": "1 Pu at 2.62 Å and 4 Ba (2 at 3.22 and 2 at 3.24 Å)", "S5": "1 Cd at 2.44 Å and 4 Ba (2 at 3.08 and 2 at 3.11 Å)"}, "shortest_distances_of_other_pairs_Å": {"Cd–Pu": 3.68}, "lowest_mixture_of_other_formulas": [{"formula": "Ba2CdS3", "space_group": "Pnma", "share_of_atoms": 0.5, "formation_energy_eV_per_atom": -1.934, "structure_is_from": "the Materials Project"}, {"formula": "BaPu2S5", "space_group": "P2_1/c", "share_of_atoms": 0.444, "formation_energy_eV_per_atom": -2.024, "structure_is_by_analogy": true}, {"formula": "CdS", "space_group": "P6_3mc", "share_of_atoms": 0.056, "formation_energy_eV_per_atom": -0.786, "structure_is_from": "the Materials Project"}], "energy_above_that_mixture_meV_per_atom": 3}, "structure": {"cell": {"a": 4.188, "b": 17.796, "c": 12.817}, "sites": [["Ba", "4a", 0, 0.1092, 0], ["Ba", "4a", 0, 0.1283, 0.3767], ["Cd", "4a", 0, 0.4556, 0.2368], ["Pu", "4a", 0, 0.2078, 0.672], ["S", "4a", 0, 0.0578, 0.6297], ["S", "4a", 0, 0.2859, 0.036], ["S", "4a", 0, 0.3069, 0.3104], ["S", "4a", 0, 0.3551, 0.6848], ["S", "4a", 0, 0.4957, 0.915]], "relaxed_in": "r²SCAN+rVV10", "before_relaxation": {"source": "a calculated one from the Alexandria database", "space_group": "Cmc2_1", "cell": {"a": 4.209, "b": 18.089, "c": 12.98}, "sites": [["Ba", "4a", 0, 0.1092, 0], ["Ba", "4a", 0, 0.128, 0.3733], ["Cd", "4a", 0, 0.4509, 0.2354], ["Pu", "4a", 0, 0.2083, 0.6686], ["S", "4a", 0, 0.0607, 0.6269], ["S", "4a", 0, 0.2856, 0.0353], ["S", "4a", 0, 0.3051, 0.3049], ["S", "4a", 0, 0.3537, 0.6823], ["S", "4a", 0, 0.4968, 0.9108]]}}, "notes_on_the_results": {"notes": ["Through its 8 S, Ba1 shares faces with 3 Ba, edges with 3 Ba, 2 Cd and 3 Pu, and corners with 4 Ba, 2 Cd and 3 Pu. Through its 8 S, Ba2 shares faces with 3 Ba and 1 Pu, edges with 3 Ba and 2 Pu, and corners with 4 Ba, 5 Cd and 2 Pu. Through its 4 S, Cd shares edges with 2 Ba and 2 Pu, and corners with 7 Ba and 2 Cd (Cd–S–Cd 113°). Through its 6 S, Pu shares a face with 1 Ba, edges with 5 Ba, 2 Cd and 2 Pu, and corners with 5 Ba.", "The formation energy is relative to bcc Ba, hcp Cd, distorted δ-Pu (not its usual form, antiferromagnetic in r²SCAN+rVV10, unlike the real metal) and orthorhombic S₈.", "The band gap is indirect, from Γ to the zone-boundary point k = (0.5, 0.5, 0). Both edges of the gap belong to the majority spin. The least direct gap within one spin lies at the zone-boundary point k = (0.5, 0.5, 0). r²SCAN puts the filled 5f levels of plutonium too high and the empty ones too low, so the real gap may be much wider than r²SCAN's. Here k is in the reciprocal axes of the conventional cell."]}, "run_times": {"relaxation_and_ground_state": ["The learned potential PET-OMat, first guess at the structure, which DFT may not use (18 atoms): 9 s on 4 vCPUs (Intel Xeon).", "r²SCAN+rVV10 single point (18 atoms, 20 k-points, spin-polarised): 4.5 min on 4 vCPUs (Intel Xeon).", "r²SCAN+rVV10 single point, 15 runs (spin-polarised): from 1.7 min (18 atoms, 81 k-points, light settings) to 14 min (72 atoms, 24 k-points, light settings) on 16 vCPUs, summing to 58 min.", "r²SCAN+rVV10 relaxation, 2 runs (18 atoms, spin-polarised, 8 steps): 10 min (81 k-points) and 18 min (120 k-points) on 16 vCPUs (Intel Xeon).", "r²SCAN+rVV10 relaxation (18 atoms, 120 k-points, spin-polarised, 8 steps): 24 min on 32 vCPUs (Intel Xeon).", "r²SCAN+rVV10 single point with band energies, 3 runs (18 atoms, spin-polarised): from 61 s (120 k-points, bands at 10 k-points) to 4.8 min (120 k-points, bands at 70 k-points) on 16 vCPUs, summing to 7.0 min.", "r²SCAN+rVV10+SOC single point with band energies, 2 runs (18 atoms, 24 k-points): 8.3 min (bands at 17 k-points) and 12 min (with a search for the band edges over many further k-points) on 16 vCPUs.", "Together these used 43 vCPU-hours."]}}